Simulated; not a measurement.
{"formula": "FeV2O6", "space_group": "C2/c", "property": "magnetic ordering temperature, exchange couplings and magnons", "method": {"name": "r²SCAN+U (U = 2.5 eV on Fe and 1 eV on V) fit to collinear orders' energies, with a classical Monte Carlo", "program": "The DFT code and UppASD 6.0.2", "known_error": "On oxides and fluorides with a U it was mostly too low, and came within a quarter of the measured ordering temperature for 7 of 9 in our first test but only 1 of 11 in a second, where it gave 0.1 to 2 times the measured one, and it was far too high for a ferromagnetic iodide."}, "notes": ["The couplings are from the energies of collinear orders, with the relaxed crystal held. 14 runs were made, in cells of up to 36 atoms. The k-meshes have 18 to 36 points.", "The magnons are from linear spin-wave theory without anisotropy.", "The Curie–Weiss temperature is much rougher than an ordering temperature, and can have the wrong sign where couplings compete.", "A coupling's neighbours are the number of such pairs that an atom of its first site has, on average.", "With the same couplings, quantum spins S would have mean-field and Curie–Weiss temperatures (S + 1)/S times as large as these classical ones.", "With a U the couplings and magnons may still be too strong. Classical spins order too low, which can hide that in the temperature.", "The remaining notes are on the crystal's structure and ground state.", "In our tests on oxides, the gap in r²SCAN with a U missed measured ones by 0.5 eV on average, and was about as often too wide as too narrow.", "r²SCAN+U can choose the wrong magnetic order, or give one to a crystal that really has none."], "values": {"neel_temperature_K": 10.0, "mean_field_temperature_K": 19, "curie_weiss_temperature_K": 9.6, "model_keeps_the_order": true, "magnon_bandwidth_meV": 4.5, "fastest_magnon_speed_km_per_s": 0.44, "mean_spins_with_what_they_induce_μB": {"Fe": 4.0}, "chief_couplings": [{"pair": "Fe–Fe", "distance_Å": 3.29, "neighbours": 2, "spins": "parallel", "J_meV": 1.97}, {"pair": "Fe–Fe", "distance_Å": 5.66, "neighbours": 2, "spins": "opposed", "J_meV": -0.33}, {"pair": "Fe–Fe", "distance_Å": 5.8, "neighbours": 2, "spins": "parallel", "J_meV": -0.15}, {"pair": "Fe–Fe", "distance_Å": 6.73, "neighbours": 4, "spins": "opposed", "J_meV": -0.09}, {"pair": "Fe–Fe", "distance_Å": 7.22, "neighbours": 2, "spins": "opposed", "J_meV": -0.06}]}, "structure": {"cell": {"a": 9.964, "b": 9.056, "c": 5.803, "beta": 110.42}, "sites": [["Fe", "4e", 0, 0.086, 0.25], ["V", "8f", 0.2021, 0.4101, 0.2413], ["O", "8f", 0.1177, 0.0797, 0.647], ["O", "8f", 0.1388, 0.4917, 0.946], ["O", "8f", 0.1458, 0.238, 0.2225]], "relaxed_in": "r²SCAN+U (U = 2.5 eV on Fe and 1 eV on V)", "starting_structure": "a calculated one from the Materials Project"}, "ground_state": {"method": "r²SCAN+U", "program": "dft", "energy_above_hull_meV_per_atom": 15, "magnetic_order": "antiferromagnetic"}, "notes_on_the_results": {"notes": ["They are fitted to E = −Σ J e·e over pairs of unit vectors, so a positive J favours parallel spins. There are 5 couplings, out to 7.2 Å, which take in those of longer bonds. The fit misses the energies by 0.02 meV per spin, where those energies span 4.7 meV per spin.", "All of one atom's couplings add up to: Fe +4.79 meV. In such a sum each counts as positive where it favours this order. In the model, parallel spins lie 1.1 meV per spin above this order, with the structure held.", "In the model this order is stable against every small turn, so no spiral, canting or other order lies lower."]}, "run_times": {"this_property": ["r²SCAN+U single point, 12 runs (36 atoms, spin-polarised): from 12 s (18 k-points) to 49 s (24 k-points) on 16 vCPUs (AMD EPYC), summing to 5.3 min.", "r²SCAN+U single point, 2 runs (18 atoms, 36 k-points, spin-polarised): 20 to 27 s each on 4 vCPUs (AMD EPYC).", "UppASD, classical Heisenberg Monte Carlo temperature scan with the model's ground state and spin waves (4 spins and 24 couplings per cell, supercells of some thousands of spins): 19 s on 16 vCPUs (AMD EPYC).", "Together these used 92 vCPU-minutes."]}}